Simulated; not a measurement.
{"material": "amorphous Si₂Y₂O₇ on monolayer WSe₂", "family": "amorphous insulators on monolayer channels", "design": {"channel": "WSe2", "host": "Y", "guest": "Si", "share": 0.5, "nitrogen": 0}, "what": "one periodic stack of amorphous Si₂Y₂O₇ and monolayer WSe₂, with two interfaces", "formula": "W12Y24H8O88Se24Si24", "method": "A stack is periodic, with one perfect trigonal prismatic sheet of 12 formula units between the two faces of a film of the insulator. The film was melted and quenched alone by the learned potential PET-MAD, with every mass set to 25 u, and four hydrogens on each face, which extra anions balance (two H₂O in an oxide). Restraints kept it within 21 Å, the anions apart, and each hydrogen on an anion near its face. That potential, with D3's dispersion, laid the sheet on the film and set the stack's height. Then r²SCAN+rVV10 relaxed its atoms for up to about eight steps at Γ, and r²SCAN at one other k-point lined up the sheet and the film's middle by the potentials at their atoms. The insulator's edges are medians over 6 cells of the glass alone, which PET-MAD quenched and r²SCAN relaxed. They are from PBE0 with 1/ε∞ of exact exchange, in one snapshot of PET-MAD's zero-point and 300 K vibrations. The sheet is cut from the 2H crystal, as r²SCAN+rVV10 relaxes that. Its edges are the free sheet's in HSE06, each moved as spin–orbit coupling moves r²SCAN's. The code is our DFT code, but for the crystal, the spin–orbit shifts and the glass's ε∞, which are VASP's.", "check_against_measurements": {"summary": "This method failed its check, against 20 barriers for holes by photoemission on MoS₂ and WS₂ of one or more layers. A change of insulator was 1.31 eV off (root mean square), where 0.5 was allowed and predicting no change gives 1.28. The values were 1.0 eV off, and the worst, one each of TiO₂ and ZnO, 2.5 eV. Three changes of channel on silica were 0.95 eV off, against 0.57. Six conduction edges by internal photoemission were from 0.4 eV too low to 1.4 eV too high. These figures are from before hydrogen was tethered to the anions in the melt. The channel's gap, which the barrier for electrons subtracts, is unchecked, as are the density, the permittivity and the bonds.", "properties": {}}, "caveats": ["The barriers rest on the dipoles of the film's faces, which the potential and the assumed amount of hydrogen set, and the standard errors leave that out. The potential feels no long-range field, and nothing keeps a film unpolarised. So a stack's barriers are for the film's middle, between faces whose own can differ by 2 eV. An insulator that is grown on a sheet may meet it quite differently, and its screening of the sheet's gap isn't included.", "A stack has a gap if r²SCAN gives it over 0.3 eV at its one k-point. The others are averaged in, and the mean is unsound if they are the majority.", "By our own rule, a cell is partly crystallised if its cations' strongest Bragg peak is over half a perfect crystal's. Glassy ones have 0.15 to 0.4 of it, and some lie between.", "The hybrid's gaps of these glasses can miss those of real films by about 2 eV either way. Silica's is 9.9 eV against a measured 8.9 (Afanas'ev and Stesmans, 2000).", "The quick quench leaves defects in some films, such as molecules of water, or silicon with under four anions."], "against_photoemission": "This very pair wasn't compared. In the check's SiO₂ on multilayer WSe₂, the insulator's conduction edge over the channel's valence edge is 0.41 eV below one group's measured value. This design may miss by another amount.", "this_stack": {"electron_barrier_ev": 2.475, "hole_barrier_ev": 3.059, "r2scan_gap_at_one_k_point_ev": 2.275}, "mean_of_all_stacks": {"electron_barrier_ev": 1.952, "hole_barrier_ev": 3.581, "percent_with_a_gap": 100.0}, "partly_crystallised": false, "strongest_bragg_peak_of_the_cations": 0.178, "closest_pair_across_without_hydrogen": {"atoms": "Se–O", "angstrom": 3.08}, "hydrogens_on_no_anion": 0, "oxygens_with_two_or_more_hydrogens": 1, "silicons_with_under_four_anions": 0, "quench_ps": 14.4, "structure_from_learned_potential": {"lattice_angstrom": [[11.424, 0.0, 0.0], [-5.712, 9.894, 0.0], [0.0, 0.0, 26.797]], "sites_fractional": [["W", 0.1892, 0.6745, 0.0618], ["Se", 0.8553, 0.3403, 1.0], ["Se", 0.855, 0.342, 0.1244], ["W", 0.3551, 0.0082, 0.0621], ["Se", 0.0221, 0.6746, 0.9997], ["Se", 0.0227, 0.6747, 0.123], ["W", 0.188, 0.1742, 0.0627], ["Se", 0.8554, 0.8419, 0.0], ["Se", 0.8556, 0.8409, 0.1242], ["W", 0.3534, 0.5066, 0.0622], ["Se", 0.0218, 0.1743, 0.0004], ["Se", 0.0214, 0.1745, 0.1249], ["W", 0.5221, 0.8432, 0.0625], ["Se", 0.1877, 0.5067, 0.0001], ["Se", 0.1885, 0.5082, 0.1241], ["W", 0.5203, 0.3395, 0.0617], ["Se", 0.1889, 0.0089, 0.0], ["Se", 0.1882, 0.0071, 0.1246], ["W", 0.6901, 0.6752, 0.0622], ["Se", 0.3539, 0.3405, 0.0], ["Se", 0.3555, 0.3416, 0.1246], ["W", 0.8552, 0.0081, 0.0626], ["Se", 0.5231, 0.6758, 0.0019], ["Se", 0.5213, 0.6743, 0.1237], ["W", 0.6883, 0.1743, 0.0622], ["Se", 0.3561, 0.842, 0.0001], ["Se", 0.3547, 0.8411, 0.124], ["W", 0.8552, 0.5072, 0.0616], ["Se", 0.5218, 0.1738, 0.9997], ["Se", 0.5215, 0.1744, 0.1243], ["W", 0.0223, 0.8421, 0.0618], ["Se", 0.6881, 0.5075, 0.9999], ["Se", 0.6873, 0.5062, 0.1229], ["W", 0.0213, 0.3406, 0.0625], ["Se", 0.6891, 0.0081, 0.0002], ["Se", 0.6885, 0.0082, 0.1247], ["O", 0.0131, 0.6061, 0.684], ["O", 0.6087, 0.6712, 0.4246], ["Si", 0.1837, 0.2941, 0.7703], ["Si", 0.6182, 0.8264, 0.8142], ["O", 0.7859, 0.6359, 0.6021], ["O", 0.8761, 0.7764, 0.6835], ["O", 0.4014, 0.8931, 0.4852], ["O", 0.873, 0.2546, 0.369], ["O", 0.2864, 0.9673, 0.8009], ["Si", 0.4983, 0.0628, 0.3404], ["O", 0.2486, 0.6986, 0.8833], ["O", 0.8333, 0.0007, 0.6181], ["O", 0.4122, 0.9585, 0.3895], ["O", 0.2553, 0.6902, 0.7298], ["Y", 0.2113, 0.9318, 0.5161], ["O", 0.8087, 0.2229, 0.8122], ["O", 0.2615, 0.6705, 0.5366], ["Si", 0.6752, 0.5208, 0.5635], ["O", 0.0206, 0.9307, 0.5482], ["O", 0.2082, 0.3639, 0.7154], ["O", 0.8553, 0.9174, 0.3648], ["O", 0.4319, 0.3082, 0.677], ["O", 0.0631, 0.0357, 0.6842], ["O", 0.6466, 0.4887, 0.2865], ["O", 0.9485, 0.3902, 0.7398], ["Si", 0.8068, 0.5708, 0.2771], ["O", 0.5953, 0.3469, 0.7561], ["O", 0.6289, 0.3689, 0.5783], ["O", 0.6296, 0.7096, 0.6569], ["Y", 0.4801, 0.69, 0.588], ["O", 0.4827, 0.7042, 0.5027], ["Y", 0.4764, 0.5406, 0.255], ["Si", 0.1327, 0.7212, 0.7171], ["O", 0.7713, 0.3526, 0.4372], ["O", 0.6355, 0.9879, 0.432], ["O", 0.6876, 0.5186, 0.6879], ["O", 0.2971, 0.6667, 0.4345], ["O", 0.8589, 0.5983, 0.2194], ["Y", 0.0165, 0.4314, 0.3172], ["O", 0.8929, 0.5248, 0.3082], ["O", 0.0929, 0.5523, 0.2343], ["Y", 0.8274, 0.9488, 0.6911], ["O", 0.9432, 0.8869, 0.8068], ["Y", 0.9027, 0.598, 0.459], ["O", 0.1025, 0.779, 0.4553], ["Si", 0.9095, 0.3471, 0.4188], ["Si", 0.7323, 0.7833, 0.2671], ["Si", 0.7943, 0.7636, 0.8043], ["O", 0.3913, 0.5879, 0.8959], ["O", 0.2705, 0.8153, 0.2408], ["O", 0.0735, 0.8798, 0.3461], ["Y", 0.2109, 0.0648, 0.3066], ["O", 0.3136, 0.2723, 0.5796], ["Y", 0.2027, 0.2361, 0.6523], ["O", 0.4085, 0.4581, 0.3341], ["Y", 0.7994, 0.0673, 0.3195], ["Y", 0.7383, 0.8782, 0.4414], ["Si", 0.9136, 0.8142, 0.3543], ["Y", 0.1189, 0.4735, 0.6704], ["O", 0.9695, 0.0087, 0.4565], ["O", 0.5305, 0.147, 0.459], ["O", 0.8048, 0.9612, 0.5244], ["Y", 0.4402, 0.1801, 0.8039], ["Y", 0.4567, 0.5119, 0.8292], ["O", 0.1464, 0.3516, 0.3592], ["Y", 0.1889, 0.7335, 0.3906], ["Si", 0.8984, 0.2427, 0.7621], ["O", 0.2466, 0.129, 0.4903], ["O", 0.7935, 0.1275, 0.7213], ["O", 0.2429, 0.1886, 0.7736], ["Si", 0.7413, 0.0097, 0.5743], ["Y", 0.2744, 0.7771, 0.8097], ["O", 0.924, 0.243, 0.2708], ["O", 0.2508, 0.4079, 0.8124], ["O", 0.5669, 0.3948, 0.4248], ["Si", 0.1009, 0.6181, 0.5535], ["O", 0.005, 0.5073, 0.4016], ["Si", 0.6228, 0.0594, 0.7104], ["O", 0.9952, 0.5199, 0.5116], ["O", 0.6092, 0.7111, 0.3073], ["O", 0.4652, 0.3396, 0.8603], ["O", 0.0644, 0.7106, 0.7725], ["O", 0.57, 0.1501, 0.8569], ["Y", 0.5101, 0.5235, 0.481], ["O", 0.3834, 0.0488, 0.3025], ["Si", 0.6529, 0.1071, 0.8221], ["O", 0.2065, 0.6458, 0.3188], ["Si", 0.7409, 0.6611, 0.6566], ["Y", 0.8483, 0.5208, 0.7444], ["O", 0.9753, 0.2938, 0.4599], ["Y", 0.1172, 0.963, 0.7585], ["O", 0.7293, 0.5632, 0.5063], ["Si", 0.2601, 0.3254, 0.3338], ["O", 0.5847, 0.9053, 0.7012], ["O", 0.5806, 0.1331, 0.6707], ["Y", 0.1204, 0.2254, 0.4322], ["O", 0.5853, 0.9027, 0.5805], ["O", 0.845, 0.685, 0.391], ["Y", 0.6151, 0.5553, 0.3635], ["Si", 0.242, 0.6668, 0.2594], ["O", 0.4923, 0.5127, 0.7447], ["O", 0.5714, 0.0741, 0.7676], ["Si", 0.2448, 0.2405, 0.5264], ["O", 0.2785, 0.0182, 0.5955], ["Y", 0.9783, 0.3198, 0.5516], ["O", 0.8461, 0.738, 0.296], ["O", 0.2864, 0.3683, 0.4881], ["O", 0.0955, 0.7507, 0.5679], ["O", 0.5796, 0.2141, 0.3662], ["O", 0.7127, 0.8256, 0.7664], ["Si", 0.3596, 0.7271, 0.4871], ["Si", 0.5036, 0.9976, 0.4423], ["Si", 0.6084, 0.2791, 0.4222], ["O", 0.77, 0.6176, 0.7933], ["O", 0.0725, 0.3002, 0.6233], ["O", 0.5463, 0.5482, 0.5628], ["Si", 0.5395, 0.4154, 0.7167], ["O", 0.2433, 0.198, 0.3697], ["O", 0.3369, 0.6007, 0.6478], ["O", 0.5978, 0.0208, 0.3161], ["O", 0.2388, 0.2611, 0.278], ["O", 0.8147, 0.9422, 0.2615], ["Y", 0.4574, 0.6829, 0.7124], ["Si", 0.968, 0.014, 0.5173], ["O", 0.461, 0.7321, 0.8001], ["O", 0.065, 0.5115, 0.5974], ["O", 0.6742, 0.7425, 0.8483], ["O", 0.6526, 0.9682, 0.8379], ["Y", 0.0733, 0.8768, 0.6268], ["O", 0.3462, 0.6202, 0.2425], ["O", 0.7795, 0.1624, 0.5623], ["O", 0.0713, 0.1801, 0.5295], ["O", 0.674, 0.6892, 0.2186], ["O", 0.0147, 0.2046, 0.7742], ["Y", 0.4758, 0.1941, 0.6171], ["O", 0.1809, 0.8701, 0.6958], ["H", 0.811, 0.6366, 0.2017], ["H", 0.9482, 0.2303, 0.2377], ["H", 0.0289, 0.5823, 0.227], ["H", 0.3375, 0.8949, 0.2586], ["H", 0.2256, 0.7235, 0.9145], ["H", 0.3282, 0.6277, 0.8923], ["H", 0.4469, 0.6295, 0.9251], ["H", 0.523, 0.3376, 0.886]]}, "structure_after_r2scan": {"lattice_angstrom": [[11.424, 0.0, 0.0], [-5.712, 9.894, 0.0], [0.0, 0.0, 26.797]], "sites_fractional": [["W", 0.2016, 0.6917, 0.0597], ["Se", 0.8673, 0.3576, 0.9973], ["Se", 0.8668, 0.3588, 0.1226], ["W", 0.367, 0.0247, 0.0599], ["Se", 0.0343, 0.692, 0.9975], ["Se", 0.0347, 0.6914, 0.1216], ["W", 0.2004, 0.1917, 0.0605], ["Se", 0.8677, 0.8588, 0.9975], ["Se", 0.8671, 0.8574, 0.1228], ["W", 0.3663, 0.5245, 0.0599], ["Se", 0.0334, 0.191, 0.9981], ["Se", 0.0331, 0.1913, 0.1228], ["W", 0.534, 0.8602, 0.0601], ["Se", 0.1994, 0.5235, 0.9977], ["Se", 0.2007, 0.5249, 0.1223], ["W", 0.5325, 0.3572, 0.0595], ["Se", 0.2005, 0.0256, 0.9978], ["Se", 0.2003, 0.0244, 0.1225], ["W", 0.7019, 0.6922, 0.0599], ["Se", 0.3657, 0.3577, 0.9975], ["Se", 0.3678, 0.3593, 0.1227], ["W", 0.8668, 0.0241, 0.0604], ["Se", 0.5355, 0.6935, 0.9991], ["Se", 0.5338, 0.6923, 0.1218], ["W", 0.7009, 0.192, 0.0599], ["Se", 0.3679, 0.8592, 0.9974], ["Se", 0.3673, 0.8583, 0.1223], ["W", 0.8672, 0.5241, 0.0595], ["Se", 0.5336, 0.191, 0.9973], ["Se", 0.5336, 0.1915, 0.1222], ["W", 0.0337, 0.8586, 0.0599], ["Se", 0.7, 0.5245, 0.9972], ["Se", 0.699, 0.5233, 0.1208], ["W", 0.0332, 0.358, 0.0602], ["Se", 0.7014, 0.0257, 0.9977], ["Se", 0.7005, 0.0254, 0.1227], ["O", 0.0088, 0.6027, 0.6843], ["O", 0.6136, 0.6714, 0.4273], ["Si", 0.1783, 0.2903, 0.7709], ["Si", 0.6133, 0.8211, 0.8145], ["O", 0.7834, 0.632, 0.6041], ["O", 0.8712, 0.7715, 0.6858], ["O", 0.3997, 0.8895, 0.4865], ["O", 0.8733, 0.2491, 0.3697], ["O", 0.2798, 0.9633, 0.8014], ["Si", 0.4969, 0.0587, 0.3418], ["O", 0.2405, 0.6911, 0.8824], ["O", 0.8299, 0.9897, 0.6177], ["O", 0.4112, 0.9555, 0.3909], ["O", 0.2511, 0.6874, 0.7299], ["Y", 0.2086, 0.9247, 0.5173], ["O", 0.802, 0.2181, 0.8124], ["O", 0.2528, 0.669, 0.5361], ["Si", 0.6749, 0.5176, 0.5647], ["O", 0.0172, 0.9251, 0.5481], ["O", 0.2023, 0.3592, 0.7158], ["O", 0.8581, 0.9193, 0.3634], ["O", 0.4278, 0.3045, 0.6774], ["O", 0.0575, 0.032, 0.6847], ["O", 0.6446, 0.4826, 0.289], ["O", 0.9436, 0.3854, 0.7402], ["Si", 0.8046, 0.5657, 0.2786], ["O", 0.5863, 0.3393, 0.7577], ["O", 0.6273, 0.3655, 0.5799], ["O", 0.6246, 0.7033, 0.6582], ["Y", 0.478, 0.6842, 0.5892], ["O", 0.4721, 0.6925, 0.5045], ["Y", 0.4701, 0.5273, 0.2581], ["Si", 0.1286, 0.7184, 0.7172], ["O", 0.77, 0.3473, 0.4377], ["O", 0.6338, 0.9851, 0.4339], ["O", 0.683, 0.513, 0.6896], ["O", 0.2955, 0.6656, 0.4342], ["O", 0.8562, 0.5879, 0.2209], ["Y", 0.0149, 0.4288, 0.3178], ["O", 0.8923, 0.524, 0.311], ["O", 0.0911, 0.547, 0.2348], ["Y", 0.8234, 0.9455, 0.6917], ["O", 0.9373, 0.882, 0.8073], ["Y", 0.8998, 0.5942, 0.4584], ["O", 0.1007, 0.7745, 0.4558], ["Si", 0.908, 0.3424, 0.4192], ["Si", 0.7257, 0.775, 0.2667], ["Si", 0.7889, 0.758, 0.8047], ["O", 0.3896, 0.5876, 0.8956], ["O", 0.2747, 0.8091, 0.2399], ["O", 0.0753, 0.8825, 0.3436], ["Y", 0.2145, 0.0674, 0.3045], ["O", 0.3114, 0.2687, 0.5801], ["Y", 0.1991, 0.2323, 0.6528], ["O", 0.4107, 0.46, 0.3399], ["Y", 0.7987, 0.0639, 0.3176], ["Y", 0.7413, 0.8793, 0.4399], ["Si", 0.9156, 0.8153, 0.3528], ["Y", 0.1141, 0.4691, 0.6709], ["O", 0.9707, 0.0063, 0.4563], ["O", 0.5281, 0.1442, 0.4604], ["O", 0.8038, 0.9573, 0.5236], ["Y", 0.434, 0.1748, 0.8061], ["Y", 0.4513, 0.5064, 0.8298], ["O", 0.1452, 0.3483, 0.3589], ["Y", 0.1884, 0.7322, 0.3903], ["Si", 0.8926, 0.2378, 0.7627], ["O", 0.2454, 0.1223, 0.4917], ["O", 0.7878, 0.1228, 0.7218], ["O", 0.2376, 0.185, 0.7743], ["Si", 0.7397, 0.0028, 0.574], ["Y", 0.2707, 0.775, 0.8101], ["O", 0.9252, 0.2417, 0.2708], ["O", 0.2456, 0.405, 0.8128], ["O", 0.5691, 0.394, 0.4259], ["Si", 0.0936, 0.6134, 0.554], ["O", 0.0032, 0.5025, 0.4021], ["Si", 0.617, 0.0536, 0.7111], ["O", 0.9873, 0.5145, 0.5124], ["O", 0.6067, 0.706, 0.3086], ["O", 0.4588, 0.335, 0.8615], ["O", 0.0601, 0.7072, 0.7727], ["O", 0.563, 0.1413, 0.8579], ["Y", 0.5094, 0.5201, 0.482], ["O", 0.3819, 0.0439, 0.3036], ["Si", 0.6471, 0.1005, 0.8228], ["O", 0.2041, 0.642, 0.319], ["Si", 0.7367, 0.6559, 0.6586], ["Y", 0.8466, 0.5182, 0.7452], ["O", 0.975, 0.2904, 0.4606], ["Y", 0.1114, 0.9591, 0.759], ["O", 0.7302, 0.5603, 0.5077], ["Si", 0.2639, 0.3269, 0.3356], ["O", 0.5807, 0.9004, 0.7009], ["O", 0.575, 0.1287, 0.6718], ["Y", 0.1184, 0.2218, 0.432], ["O", 0.5831, 0.8967, 0.5796], ["O", 0.8499, 0.69, 0.3914], ["Y", 0.6193, 0.558, 0.365], ["Si", 0.241, 0.6601, 0.2596], ["O", 0.4868, 0.5075, 0.7455], ["O", 0.5647, 0.0655, 0.7683], ["Si", 0.2431, 0.2353, 0.5267], ["O", 0.2725, 0.0136, 0.5967], ["Y", 0.9765, 0.3162, 0.5516], ["O", 0.8423, 0.7331, 0.2962], ["O", 0.2851, 0.3622, 0.4879], ["O", 0.0877, 0.7454, 0.5691], ["O", 0.5775, 0.2101, 0.3674], ["O", 0.7071, 0.8192, 0.7665], ["Si", 0.3543, 0.7223, 0.4877], ["Si", 0.5019, 0.9949, 0.4438], ["Si", 0.6071, 0.2757, 0.4232], ["O", 0.7654, 0.6122, 0.7937], ["O", 0.0684, 0.2953, 0.6236], ["O", 0.5455, 0.5441, 0.5635], ["Si", 0.534, 0.4098, 0.7179], ["O", 0.2407, 0.1941, 0.3694], ["O", 0.3325, 0.5942, 0.6484], ["O", 0.5969, 0.017, 0.3175], ["O", 0.2575, 0.2741, 0.2784], ["O", 0.8076, 0.9339, 0.2604], ["Y", 0.4523, 0.6775, 0.7131], ["Si", 0.967, 0.0099, 0.5171], ["O", 0.4561, 0.7287, 0.8002], ["O", 0.0621, 0.5075, 0.5977], ["O", 0.6682, 0.7363, 0.8485], ["O", 0.6509, 0.9635, 0.8385], ["Y", 0.0665, 0.8731, 0.6273], ["O", 0.3412, 0.607, 0.2444], ["O", 0.7802, 0.1565, 0.5632], ["O", 0.07, 0.175, 0.5301], ["O", 0.6652, 0.6758, 0.2198], ["O", 0.0091, 0.2002, 0.7749], ["Y", 0.4715, 0.1896, 0.6176], ["O", 0.1757, 0.8671, 0.6961], ["H", 0.806, 0.6206, 0.2016], ["H", 0.9468, 0.2364, 0.2365], ["H", 0.0277, 0.5771, 0.2261], ["H", 0.3399, 0.8883, 0.2583], ["H", 0.2043, 0.7019, 0.9132], ["H", 0.3227, 0.6227, 0.8919], ["H", 0.4518, 0.6403, 0.9221], ["H", 0.5102, 0.3316, 0.8894]]}, "definitions": "The barrier for holes is the channel's valence edge less the insulator's, and that for electrons is the insulator's conduction edge less the channel's. By our own rule, the glass's valence edge passes over one filled level for every 20 anions, which in oxides usually puts it 0.2 to 0.7 eV under the highest, and with nitrogen can put it further. Its conduction edge passes over up to as many empty levels that are spread over fewer than ten atoms.", "run_times": ["r²SCAN and HSE06 on the channel in our DFT code, 2 runs (3 to 12 atoms): 24 to 45 s each on 16 vCPUs (AMD EPYC, Intel Xeon).", "melt, quench and vibrations of the glass with PET-MAD, 6 runs (110 atoms): 1,613 to 2,934 s each on 4 vCPUs (AMD EPYC).", "r²SCAN relaxation of the glass in our DFT code, 6 runs (110 atoms): 93 to 789 s each on 16 vCPUs (AMD EPYC, Intel Xeon).", "levels of the glass in our DFT code, once with HSE06 and twice with dielectric-dependent PBE0, 6 runs (110 atoms): 239 to 396 s each on 16 vCPUs (AMD EPYC, Intel Xeon).", "melt and quench of the film with PET-MAD, 16 runs (144 atoms): 1,553 to 2,821 s each on 4 vCPUs (AMD EPYC).", "relaxation of the sheet on the film with PET-MAD and D3, 16 runs (180 atoms): 412 to 850 s each on 4 vCPUs (AMD EPYC).", "r²SCAN+rVV10 relaxation of the stack in our DFT code, 16 runs (180 atoms): 55 to 160 s each on 16 vCPUs (AMD EPYC, Intel Xeon)."]}